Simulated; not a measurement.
{"formula": "C22H32N2O11", "space_group": "P1", "property": "electric field gradients and quadrupole couplings", "method": {"name": "r²SCAN+rVV10", "program": "dft", "known_error": "In our tests on 74 crystals, 83 quadrupole couplings of various elements lay typically 10% from the measured ones, and within 25% four times in five, though small ones can be far off."}, "notes": ["The gradients are for atoms at rest. Vzz is the tensor's principal value of largest size. A coupling is the size of eQVzz/h, for the isotope's tabulated quadrupole moment Q (Stone, IAEA, INDC(NDS)-0833, 2021). A site's number counts its element's sites in the structure's order.", "Our tests had no ²H, and no ¹⁴N in a molecule. Where water or a CH₃, NH₃ or NH₄ group turns, a measured coupling is an average, and can be far smaller.", "The remaining notes are on the crystal's structure and ground state.", "In a crystal of molecules, the gap in r²SCAN+rVV10 was typically 35 to 45% narrower than by G₀W₀ in our tests."], "caution": "Some of these results are doubtful; see the notes after them.", "structure": {"cell": {"a": 6, "b": 7.956, "c": 12.275, "alpha": 82.41, "beta": 84.38, "gamma": 89.57}, "sites": [["C", "1a", 0, 0, 0], ["C", "1a", 0.0037, 0.5692, 0.4971], ["C", "1a", 0.0084, 0.1454, 0.8141], ["C", "1a", 0.0089, 0.6631, 0.6849], ["C", "1a", 0.1095, 0.9548, 0.1061], ["C", "1a", 0.1093, 0.1054, 0.9116], ["C", "1a", 0.1114, 0.5761, 0.6024], ["C", "1a", 0.1133, 0.6746, 0.7799], ["C", "1a", 0.1466, 0.7647, 0.1236], ["C", "1a", 0.3195, 0.5001, 0.6157], ["C", "1a", 0.3194, 0.5977, 0.7932], ["C", "1a", 0.3521, 0.0185, 0.5732], ["C", "1a", 0.4229, 0.5103, 0.7112], ["C", "1a", 0.4386, 0.0552, 0.4517], ["C", "1a", 0.4739, 0.3288, 0.1397], ["C", "1a", 0.6601, 0.9645, 0.4279], ["C", "1a", 0.6942, 0.4278, 0.1168], ["C", "1a", 0.6885, 0.9732, 0.8927], ["C", "1a", 0.7855, 0.4353, -0.0037], ["C", "1a", 0.7883, 0.935, 0.9905], ["C", "1a", 0.7989, 0.0785, 0.8045], ["C", "1a", 0.9773, 0.3869, 0.4742], ["H", "1a", 0.0351, 0.7453, 0.8429], ["H", "1a", 0.0725, 0.6555, 0.3397], ["H", "1a", 0.0913, 0.2313, 0.7466], ["H", "1a", 0.1135, 0.0426, 0.4055], ["H", "1a", 0.185, 0.0707, 0.5879], ["H", "1a", 0.2709, 0.1599, 0.9201], ["H", "1a", 0.2718, 0.0191, 0.0986], ["H", "1a", 0.2611, 0.8718, 0.3888], ["H", "1a", 0.3099, 0.573, 0.072], ["H", "1a", 0.3151, 0.0532, 0.3005], ["H", "1a", 0.3435, 0.8823, 0.6006], ["H", "1a", 0.4029, 0.4346, 0.5511], ["H", "1a", 0.3988, 0.6071, 0.8677], ["H", "1a", 0.4143, 0.4988, 0.36], ["H", "1a", 0.4659, 0.1913, 0.4278], ["H", "1a", 0.463, 0.0759, 0.6231], ["H", "1a", 0.5841, 0.4503, 0.7209], ["H", "1a", 0.5251, 0.9206, 0.8858], ["H", "1a", 0.604, 0.6274, 0.3539], ["H", "1a", 0.6675, 0.555, 0.1391], ["H", "1a", 0.6836, 0.5207, 0.9451], ["H", "1a", 0.7003, 0.855, 0.0597], ["H", "1a", 0.7217, 0.1101, 0.7284], ["H", "1a", 0.7839, 0.3107, 0.9688], ["H", "1a", 0.8046, 0.3727, 0.2693], ["H", "1a", 0.8199, 0.1772, 0.5195], ["H", "1a", 0.8523, 0.2138, 0.1927], ["H", "1a", 0.8364, 0.6255, 0.5043], ["H", "1a", 0.8499, 0.7256, 0.6732], ["H", "1a", 0.8872, 0.9107, 0.2379], ["H", "1a", 0.9571, 0.4833, 0.9835], ["H", "1a", 1.0159, 0.3849, 0.1688], ["O", "1a", 0.0319, 0.6736, 0.1965], ["O", "1a", 0.0839, 0.334, 0.3958], ["O", "1a", 0.142, 0.6584, 0.4082], ["O", "1a", 0.2997, 0.7101, 0.0547], ["O", "1a", 0.3051, 0.4005, 0.0978], ["O", "1a", 0.4744, 0.1851, 0.1924], ["O", "1a", 0.5762, 0.5085, 0.3482], ["O", "1a", 0.6685, 0.8514, 0.3662], ["O", "1a", 0.8222, 0.0121, 0.4757], ["O", "1a", 0.8336, 0.296, 0.5452], ["O", "1a", 0.9814, 0.0043, 0.1996], ["N", "1a", 0.2721, 0.0021, 0.3816], ["N", "1a", 0.8532, 0.3441, 0.1915]], "relaxed_in": "r²SCAN+rVV10", "starting_structure": "a measured one from the Crystallography Open Database"}, "values": {"sites": {"C1": {"Vzz_1e21_V_per_m2": 2.45, "asymmetry": 0.6}, "C2": {"Vzz_1e21_V_per_m2": 3.42, "asymmetry": 0.28}, "C3": {"Vzz_1e21_V_per_m2": 3.15, "asymmetry": 0.06}, "C4": {"Vzz_1e21_V_per_m2": 2.95, "asymmetry": 0.18}, "C5": {"Vzz_1e21_V_per_m2": 3.43, "asymmetry": 0.4}, "C6": {"Vzz_1e21_V_per_m2": 2.91, "asymmetry": 0.17}, "C7": {"Vzz_1e21_V_per_m2": 2.34, "asymmetry": 0.67}, "C8": {"Vzz_1e21_V_per_m2": 3.14, "asymmetry": 0.06}, "C9": {"Vzz_1e21_V_per_m2": 4.14, "asymmetry": 0.63}, "C10": {"Vzz_1e21_V_per_m2": 2.96, "asymmetry": 0.09}, "C11": {"Vzz_1e21_V_per_m2": 3.08, "asymmetry": 0.12}, "C12": {"Vzz_1e21_V_per_m2": 1.15, "asymmetry": 0.11}, "C13": {"Vzz_1e21_V_per_m2": 3.1, "asymmetry": 0.09}, "C14": {"Vzz_1e21_V_per_m2": 3.29, "asymmetry": 0.2}, "C15": {"Vzz_1e21_V_per_m2": 3.86, "asymmetry": 0.36}, "C16": {"Vzz_1e21_V_per_m2": 3.87, "asymmetry": 0.29}, "C17": {"Vzz_1e21_V_per_m2": 3.42, "asymmetry": 0.22}, "C18": {"Vzz_1e21_V_per_m2": 3.13, "asymmetry": 0.07}, "C19": {"Vzz_1e21_V_per_m2": 1.17, "asymmetry": 0.19}, "C20": {"Vzz_1e21_V_per_m2": 2.89, "asymmetry": 0.13}, "C21": {"Vzz_1e21_V_per_m2": 3.06, "asymmetry": 0.12}, "C22": {"Vzz_1e21_V_per_m2": 4.06, "asymmetry": 0.72}, "H1": {"Vzz_1e21_V_per_m2": 2.86, "asymmetry": 0.05, "isotope": "2H", "quadrupole_coupling_size_MHz": 0.197, "highest_NQR_line_MHz": 0.151}, "H2": {"Vzz_1e21_V_per_m2": 3.53, "asymmetry": 0.18, "isotope": "2H", "quadrupole_coupling_size_MHz": 0.244, "highest_NQR_line_MHz": 0.193}, "H3": {"Vzz_1e21_V_per_m2": 2.86, "asymmetry": 0.05, "isotope": "2H", "quadrupole_coupling_size_MHz": 0.197, "highest_NQR_line_MHz": 0.151}, "H4": {"Vzz_1e21_V_per_m2": 2.8, "asymmetry": 0.08, "isotope": "2H", "quadrupole_coupling_size_MHz": 0.194, "highest_NQR_line_MHz": 0.149}, "H5": {"Vzz_1e21_V_per_m2": 2.8, "asymmetry": 0.04, "isotope": "2H", "quadrupole_coupling_size_MHz": 0.193, "highest_NQR_line_MHz": 0.147}, "H6": {"Vzz_1e21_V_per_m2": 2.85, "asymmetry": 0.07, "isotope": "2H", "quadrupole_coupling_size_MHz": 0.197, "highest_NQR_line_MHz": 0.151}, "H7": {"Vzz_1e21_V_per_m2": 2.55, "asymmetry": 0.04, "isotope": "2H", "quadrupole_coupling_size_MHz": 0.176, "highest_NQR_line_MHz": 0.134}, "H8": {"Vzz_1e21_V_per_m2": 2.75, "asymmetry": 0.08, "isotope": "2H", "quadrupole_coupling_size_MHz": 0.19, "highest_NQR_line_MHz": 0.146}, "H9": {"Vzz_1e21_V_per_m2": 0.9, "asymmetry": 0.23, "isotope": "2H", "quadrupole_coupling_size_MHz": 0.062, "highest_NQR_line_MHz": 0.05}, "H10": {"Vzz_1e21_V_per_m2": 2.69, "asymmetry": 0.03, "isotope": "2H", "quadrupole_coupling_size_MHz": 0.186, "highest_NQR_line_MHz": 0.141}, "H11": {"Vzz_1e21_V_per_m2": 2.76, "asymmetry": 0.04, "isotope": "2H", "quadrupole_coupling_size_MHz": 0.191, "highest_NQR_line_MHz": 0.145}, "H12": {"Vzz_1e21_V_per_m2": 2.82, "asymmetry": 0.07, "isotope": "2H", "quadrupole_coupling_size_MHz": 0.195, "highest_NQR_line_MHz": 0.15}, "H13": {"Vzz_1e21_V_per_m2": 2.93, "asymmetry": 0.06, "isotope": "2H", "quadrupole_coupling_size_MHz": 0.202, "highest_NQR_line_MHz": 0.155}, "H14": {"Vzz_1e21_V_per_m2": 4.0, "asymmetry": 0.1, "isotope": "2H", "quadrupole_coupling_size_MHz": 0.276, "highest_NQR_line_MHz": 0.214}, "H15": {"Vzz_1e21_V_per_m2": 2.63, "asymmetry": 0.06, "isotope": "2H", "quadrupole_coupling_size_MHz": 0.182, "highest_NQR_line_MHz": 0.139}, "H16": {"Vzz_1e21_V_per_m2": 2.87, "asymmetry": 0.03, "isotope": "2H", "quadrupole_coupling_size_MHz": 0.199, "highest_NQR_line_MHz": 0.151}, "H17": {"Vzz_1e21_V_per_m2": 2.85, "asymmetry": 0.05, "isotope": "2H", "quadrupole_coupling_size_MHz": 0.197, "highest_NQR_line_MHz": 0.15}, "H18": {"Vzz_1e21_V_per_m2": 2.85, "asymmetry": 0.05, "isotope": "2H", "quadrupole_coupling_size_MHz": 0.197, "highest_NQR_line_MHz": 0.15}, "H19": {"Vzz_1e21_V_per_m2": 3.74, "asymmetry": 0.13, "isotope": "2H", "quadrupole_coupling_size_MHz": 0.258, "highest_NQR_line_MHz": 0.202}, "H20": {"Vzz_1e21_V_per_m2": 2.69, "asymmetry": 0.07, "isotope": "2H", "quadrupole_coupling_size_MHz": 0.186, "highest_NQR_line_MHz": 0.143}, "H21": {"Vzz_1e21_V_per_m2": 2.87, "asymmetry": 0.03, "isotope": "2H", "quadrupole_coupling_size_MHz": 0.198, "highest_NQR_line_MHz": 0.15}, "H22": {"Vzz_1e21_V_per_m2": 2.86, "asymmetry": 0.06, "isotope": "2H", "quadrupole_coupling_size_MHz": 0.197, "highest_NQR_line_MHz": 0.151}, "H23": {"Vzz_1e21_V_per_m2": 2.93, "asymmetry": 0.06, "isotope": "2H", "quadrupole_coupling_size_MHz": 0.203, "highest_NQR_line_MHz": 0.155}, "H24": {"Vzz_1e21_V_per_m2": 2.78, "asymmetry": 0.04, "isotope": "2H", "quadrupole_coupling_size_MHz": 0.192, "highest_NQR_line_MHz": 0.146}, "H25": {"Vzz_1e21_V_per_m2": 3.03, "asymmetry": 0.01, "isotope": "2H", "quadrupole_coupling_size_MHz": 0.209, "highest_NQR_line_MHz": 0.157}, "H26": {"Vzz_1e21_V_per_m2": 1.57, "asymmetry": 0.17, "isotope": "2H", "quadrupole_coupling_size_MHz": 0.109, "highest_NQR_line_MHz": 0.086}, "H27": {"Vzz_1e21_V_per_m2": 2.64, "asymmetry": 0.06, "isotope": "2H", "quadrupole_coupling_size_MHz": 0.183, "highest_NQR_line_MHz": 0.14}, "H28": {"Vzz_1e21_V_per_m2": 2.58, "asymmetry": 0.04, "isotope": "2H", "quadrupole_coupling_size_MHz": 0.178, "highest_NQR_line_MHz": 0.135}, "H29": {"Vzz_1e21_V_per_m2": 2.85, "asymmetry": 0.07, "isotope": "2H", "quadrupole_coupling_size_MHz": 0.197, "highest_NQR_line_MHz": 0.151}, "H30": {"Vzz_1e21_V_per_m2": 3.6, "asymmetry": 0.14, "isotope": "2H", "quadrupole_coupling_size_MHz": 0.248, "highest_NQR_line_MHz": 0.195}, "H31": {"Vzz_1e21_V_per_m2": 2.79, "asymmetry": 0.04, "isotope": "2H", "quadrupole_coupling_size_MHz": 0.193, "highest_NQR_line_MHz": 0.147}, "H32": {"Vzz_1e21_V_per_m2": 2.74, "asymmetry": 0.07, "isotope": "2H", "quadrupole_coupling_size_MHz": 0.19, "highest_NQR_line_MHz": 0.146}, "O1": {"Vzz_1e21_V_per_m2": -14.2, "asymmetry": 0.21, "isotope": "17O", "quadrupole_coupling_size_MHz": 8.79, "highest_NQR_line_MHz": 2.61}, "O2": {"Vzz_1e21_V_per_m2": -14.5, "asymmetry": 0.09, "isotope": "17O", "quadrupole_coupling_size_MHz": 8.98, "highest_NQR_line_MHz": 2.69}, "O3": {"Vzz_1e21_V_per_m2": -16.7, "asymmetry": 0.91, "isotope": "17O", "quadrupole_coupling_size_MHz": 10.4, "highest_NQR_line_MHz": 2.78}, "O4": {"Vzz_1e21_V_per_m2": 11.3, "asymmetry": 0.16, "isotope": "17O", "quadrupole_coupling_size_MHz": 7.0, "highest_NQR_line_MHz": 2.09}, "O5": {"Vzz_1e21_V_per_m2": 10.5, "asymmetry": 0.92, "isotope": "17O", "quadrupole_coupling_size_MHz": 6.52, "highest_NQR_line_MHz": 1.75}, "O6": {"Vzz_1e21_V_per_m2": -14.0, "asymmetry": 0.29, "isotope": "17O", "quadrupole_coupling_size_MHz": 8.67, "highest_NQR_line_MHz": 2.56}, "O7": {"Vzz_1e21_V_per_m2": -14.8, "asymmetry": 0.78, "isotope": "17O", "quadrupole_coupling_size_MHz": 9.14, "highest_NQR_line_MHz": 2.51}, "O8": {"Vzz_1e21_V_per_m2": -14.2, "asymmetry": 0.37, "isotope": "17O", "quadrupole_coupling_size_MHz": 8.77, "highest_NQR_line_MHz": 2.57}, "O9": {"Vzz_1e21_V_per_m2": -11.3, "asymmetry": 0.82, "isotope": "17O", "quadrupole_coupling_size_MHz": 6.97, "highest_NQR_line_MHz": 1.9}, "O10": {"Vzz_1e21_V_per_m2": 11.9, "asymmetry": 0.16, "isotope": "17O", "quadrupole_coupling_size_MHz": 7.37, "highest_NQR_line_MHz": 2.2}, "O11": {"Vzz_1e21_V_per_m2": -16.5, "asymmetry": 0.99, "isotope": "17O", "quadrupole_coupling_size_MHz": 10.2, "highest_NQR_line_MHz": 2.7}, "N1": {"Vzz_1e21_V_per_m2": 2.49, "asymmetry": 0.11, "Vzz_axis": "towards a neighbouring C", "isotope": "14N", "quadrupole_coupling_size_MHz": 1.23, "highest_NQR_line_MHz": 0.956}, "N2": {"Vzz_1e21_V_per_m2": 2.33, "asymmetry": 0.36, "Vzz_axis": "towards a neighbouring C", "isotope": "14N", "quadrupole_coupling_size_MHz": 1.15, "highest_NQR_line_MHz": 0.968}}}, "ground_state": {"method": "r²SCAN+rVV10", "program": "dft", "energy_above_hull_meV_per_atom": 135, "magnetic_order": "none"}, "notes_on_the_results": {"notes": ["By Löwdin's projections, N1's p orbital along the axis of Vzz holds 1.26 electrons, and the two across it 1.41 each on average; N2's p orbital along the axis of Vzz holds 1.26 electrons, and the two across it 1.41 each on average. These counts move charge from anions to cations, so they compare only between sites with like neighbours, and to about 0.03 electron. In our tests an imbalance of under 0.2 electron followed the gradient poorly.", "Where the asymmetry is near 1, Vzz's sign and axis say little.", "The remaining notes are on the crystal's structure and ground state.", "Its volume ends 6% smaller than in the measured structure from which it began. The calculation leaves out thermal and zero-point expansion."]}, "run_times": {"this_property": ["r²SCAN+rVV10 single point with electric field gradients (67 atoms, 80 k-points): 44 s on 16 vCPUs (AMD EPYC).", "r²SCAN+rVV10 single point (67 atoms, 80 k-points): 81 s on 16 vCPUs (AMD EPYC).", "Together these used 33 vCPU-minutes."]}}